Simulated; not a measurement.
{"formula": "Li3SrMnN3", "space_group": "R-3", "property": "effective masses", "method": {"name": "r²SCAN without spin–orbit coupling or phonons, as the bare bands' conductivity masses, averaged over each edge's carriers at 300 K", "program": "The DFT code and BoltzTraP2 26.3.1", "known_error": "We have no test on magnets or on bands as narrow as its electrons' and holes', whose masses depend strongly on the functional, and whose real carriers often hop as small polarons."}, "notes": ["A carrier's mass is the harmonic mean over directions.", "The distance to the next band is the least at one k-point, among the states within 0.1 eV of the edge.", "The moments are held in their order, which a real crystal may have lost at 300 K. Another order, even of nearly the same energy, can halve or double a heavy mass.", "Coordinates of k are in the reciprocal axes of the conventional cell.", "The remaining notes are on the crystal's structure and ground state.", "r²SCAN can choose the wrong magnetic order, or give one to a crystal that really has none."], "caution": "Some of these results are doubtful; see the notes after them.", "structure": {"cell": {"a": 5.822, "c": 18.981}, "sites": [["Li", "18f", 0.0256, 0.3933, 0.3691], ["Sr", "6c", 0, 0, 0.1625], ["Mn", "6c", 0, 0, 0.4335], ["N", "18f", 0.0052, 0.2945, 0.5903]], "relaxed_in": "r²SCAN", "starting_structure": "a measured one from the Crystallography Open Database"}, "values": {"electron_mass_mₑ": 3.0, "electron_masses_by_direction_mₑ": {"in the ab plane": 3.2, "along c": 2.6}, "electron_density_of_states_mass_mₑ": 5.4, "effective_density_of_conduction_states_at_300_K_per_cm3": 3.2e+20, "conduction_bottom_at": "zone-boundary point k = (0.5, 0, 0.5)", "distance_to_the_next_conduction_band_of_its_spin_eV": 0.07, "hole_mass_mₑ": 6.4, "hole_masses_by_direction_mₑ": {"in the ab plane": 5.1, "along c": 13}, "hole_density_of_states_mass_mₑ": 13, "effective_density_of_valence_states_at_300_K_per_cm3": 1.2e+21, "valence_top_at": "zone-boundary point k = (0, 0.5, 1)", "distance_to_the_next_valence_band_of_its_spin_eV": 0.01}, "ground_state": {"method": "r²SCAN", "program": "dft", "energy_above_hull_meV_per_atom": 0, "magnetic_order": "antiferromagnetic"}, "notes_on_the_results": {"notes": ["HSE06 puts the valence top at zone-boundary point k = (0.5, 0, 0.5), so the holes' masses may differ from these.", "The gap of these bands, 1.39 eV, is well under HSE06's, 2.67, but HSE06 can overstate the gaps of such compounds, so either may be the nearer.", "The remaining notes are on the crystal's structure and ground state.", "Without a U, the gap in r²SCAN of a compound with moments on an open d shell can be several times too narrow."]}, "run_times": {"this_property": ["r²SCAN single point with band energies, 5 runs (16 atoms, 245 k-points, spin-polarised): from 18 s (bands at 56 k-points) to 50 s (bands at 320 k-points) on 16 vCPUs (AMD EPYC), summing to 2.8 min.", "BoltzTraP2, band interpolation and Boltzmann transport (16 atoms, 10 bands, 428 irreducible k-points): 13 s on 4 vCPUs (Intel Xeon).", "Together these used 46 vCPU-minutes."]}}